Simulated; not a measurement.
{"formula": "Sr2Cu2TeSF2", "space_group": "P4mm", "property": "spin–orbit splittings at the band edges", "method": {"name": "r²SCAN with spin–orbit coupling", "program": "dft", "known_error": "In our tests on 11 semiconductors with no atom heavier than tellurium, r²SCAN's split-off energies were typically 5% under the measured ones (in Carrier and Wei, arXiv:cond-mat/0403409), while its gaps are usually too narrow, and its spin splittings have had only one test against measurement (Sakano et al., arXiv:1205.3005)."}, "notes": ["The bands, and so the gap, were made self-consistent with spin–orbit coupling, with no atom moved.", "The remaining notes are on the crystal's structure and ground state.", "r²SCAN puts Cu's and Ag's filled d levels too high, so such a compound's gap is typically 0.6 to 1.1 eV too narrow, and can close.", "With spin–orbit coupling a gap in r²SCAN is usually too narrow, so it needn't be nearer the real one than the gap without."], "values": {"r²SCAN_gap_without_the_coupling_eV": 1.67, "r²SCAN_gap_with_the_coupling_eV": 1.56, "valence_top_at": "Γ", "conduction_bottom_at": "Γ", "valence_spin_splitting_meV": 0, "valence_spin_splitting_coefficient_α_eV_Å": 0.07, "conduction_spin_splitting_meV": 0, "conduction_spin_splitting_coefficient_α_eV_Å": "under 0.05"}, "structure": {"cell": {"a": 4.077, "c": 9.024}, "sites": [["Sr", "1a", 0, 0, 0], ["Sr", "1b", 0.5, 0.5, 0.3121], ["Cu", "2c", 0.5, 0, 0.6976], ["Te", "1a", 0, 0, 0.5072], ["S", "1b", 0.5, 0.5, 0.8406], ["F", "2c", 0.5, 0, 0.1573]], "relaxed_in": "r²SCAN", "starting_structure": "a calculated one from the Open Quantum Materials Database"}, "ground_state": {"method": "r²SCAN", "program": "dft", "energy_above_hull_meV_per_atom": 39, "magnetic_order": "none"}, "notes_on_the_results": {"notes": ["Without the coupling, neither edge is a threefold level that lies clear of the other bands, so no split-off energy is given.", "Spins at the valence edge: the band's two branches lie within 1 meV of each other. Near Γ they part by 2αk, with a linear coefficient α of 0.07 eV Å across [0 0 1] and next to nothing along it. The two branches carry next to no spin.", "Spins at the conduction edge: the band's two branches lie within 1 meV of each other. Near Γ they have no splitting that is linear in k, or one with a coefficient under 0.05 eV Å. The fit gives about 0.030, which is too small to be resolved here."]}, "run_times": {"this_property": ["r²SCAN+SOC single point with band energies (8 atoms, 64 k-points, with a search for the band edges over many further k-points): 21 s on 16 vCPUs (AMD EPYC)."]}}